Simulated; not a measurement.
{"formula": "W2Co3Pt4", "space_group": "C2/m", "property": "relaxed structure and formation energy", "method": {"name": "r²SCAN", "program": "our DFT code", "known_error": "On magnetic metals in our tests, it missed measured formation enthalpies by 0.08 eV per atom and volumes by 2% on average. Its competing phases and elements may have used any of our builds. Put on one zero, their energies agreed within 0.13 meV per atom in nine of ten, but about one magnetic run in fifty ended in another state."}, "notes": ["A learned potential took the relaxation's first steps, and DFT finished it. No distortion of lower symmetry was looked for, except any that an order of spins or orbitals brings, so the crystal may be unstable against one.", "The values with spin–orbit coupling rest on a further run, with no atom moved and the spins started along c. All the others leave it out. In our tests on six compounds, our DFT code and VASP differed by 0.01 eV per atom on average in the coupling's effect on the formation energy.", "The hull is built from a list of measured and predicted phases of these elements, in the same method. Most of those were relaxed by a learned potential and then loosely by DFT, which in a few left the potential's cell as it was.", "In our tests the cohesive energies of 22 transition metals missed by 0.4 eV per atom on average, and a compound carries its elements' errors in proportion.", "The states at the Fermi level are averaged over about 0.1 eV.", "A label such as Co1 counts that element's sites, in the structure's order.", "The formation energy is relative to bcc W, ferromagnetic fcc Co (lower in r²SCAN than its usual form) and fcc Pt.", "Our list of phases has no other structure of this formula, so none was compared.", "r²SCAN puts the magnetic metals Cr, Fe and Co too low in energy beside many of their compounds, so one that has been made can seem unstable, most of all where that element is among its competing phases. In our tests, the formation energies of CoSb, Co₂P, Zr₂Co, HfCo₂, FeGe, FeSi and Cr₃Si lay about 0.1 to 0.2 eV per atom above measured ones, but those of Pt's alloys with Cr or Fe (CrPt₃, FePt, FePt₃ and Fe₃Pt) lay about as far below.", "r²SCAN can give a metal moments that are too large, or that the real one lacks, and can choose the wrong order."], "caution": "Some of these results are doubtful; see the notes after them.", "structure": {"cell": {"a": 8.662, "b": 3.778, "c": 8.066, "beta": 109.03}, "sites": [["W", "4i", 0.3193, 0, 0.7585], ["Co", "2a", 0, 0, 0], ["Co", "4i", 0.327, 0, 0.4457], ["Pt", "4i", 0.0093, 0, 0.3352], ["Pt", "4i", 0.3377, 0, 0.1085]], "relaxed_in": "r²SCAN", "before_relaxation": {"source": "a calculated one from the Alexandria database", "space_group": "C2/m", "cell": {"a": 8.698, "b": 3.818, "c": 8.071, "beta": 109.4}, "sites": [["W", "4i", 0.3252, 0, 0.7612], ["Co", "2a", 0, 0, 0], ["Co", "4i", 0.3251, 0, 0.4473], ["Pt", "4i", 0.0075, 0, 0.3339], ["Pt", "4i", 0.3353, 0, 0.1096]]}}, "values": {"formation_energy_eV_per_atom": -0.147, "energy_above_hull_meV_per_atom": 85, "cohesive_energy_eV_per_atom": 6.02, "band_gap_eV": 0.0, "states_at_fermi_level_per_eV_per_atom": 0.55, "unenhanced_sommerfeld_coefficient_mJ_per_K2_per_mol_of_atoms": 1.29, "density_g_per_cm3": 17.63, "volume_Å3_per_atom": 13.86, "magnetic_order": "ferrimagnetic", "kind_of_order_is_decided_in_this_method": false, "net_moment_μB_per_formula_unit": 0.22, "formation_energy_with_spin_orbit_eV_per_atom": -0.135, "band_gap_with_spin_orbit_eV": 0.0, "states_at_fermi_level_with_spin_orbit_per_eV_per_atom": 0.56, "dimensions_of_bonding": 3, "is_polar": false, "nearest_neighbours_Å": {"W–Co": 2.55, "Co–Pt": 2.6}, "neighbours": {"W": "5 Co (3 at 2.55 and 2 at 2.80 Å) and 7 Pt at 2.66 to 2.81 Å [cuboctahedron]", "Co1": "8 Pt (4 at 2.67, 2 at 2.68 and 2 at 2.77 Å) and 4 W at 2.80 Å [cuboctahedron]", "Co2": "3 W at 2.55 Å, 6 Pt at 2.60 to 2.79 Å and 3 Co (2 at 2.62 and 1 at 2.84 Å) [cuboctahedron]", "Pt1": "6 Co at 2.60 to 2.79 Å, 3 W (2 at 2.66 and 1 at 2.70 Å) and 3 Pt (2 at 2.71 and 1 at 2.72 Å) [cuboctahedron]", "Pt2": "4 Co (2 at 2.67, 1 at 2.75 and 1 at 2.77 Å), 4 Pt (2 at 2.68 and 2 at 2.71 Å) and 4 W (2 at 2.74, 1 at 2.78 and 1 at 2.81 Å) [cuboctahedron]"}, "shortest_distances_of_other_pairs_Å": {"W–W": 3.78}, "lowest_mixture_of_other_formulas": [{"formula": "WPt2", "space_group": "Immm", "share_of_atoms": 0.667, "formation_energy_eV_per_atom": -0.348, "structure_is_from": "the Materials Project"}, {"formula": "Co", "share_of_atoms": 0.333}], "energy_above_that_mixture_meV_per_atom": 85}, "notes_on_the_results": {"notes": ["The magnetic order is undecided, since the lowest states are too close to rank with confidence."]}, "run_times": {"relaxation_and_ground_state": ["The learned potential PET-OMat, first guess at the structure, which DFT may not use (9 atoms): 9 s on 4 vCPUs (Intel Xeon).", "Our DFT code, r²SCAN single point, 2 runs (9 atoms): 15 s (288 k-points, light settings) and 19 s (72 k-points, spin-polarised) on 4 vCPUs (Intel Xeon).", "Our DFT code, r²SCAN single point, 22 runs (spin-polarised): from 7 s (9 atoms, 288 k-points, light settings) to 3.5 min (36 atoms, 96 k-points, light settings) on 16 vCPUs, summing to 15 min.", "Our DFT code, r²SCAN relaxation, 4 runs (spin-polarised): from 32 s (9 atoms, 320 k-points, 6 steps) to 69 s (9 atoms, 320 k-points, 8 steps) on 16 vCPUs (Intel Xeon), summing to 3.7 min.", "Our DFT code, r²SCAN single point with band energies (9 atoms, 810 k-points, bands at 482 k-points, spin-polarised): 71 s on 16 vCPUs (Intel Xeon).", "Our DFT code, r²SCAN single point with density of states (9 atoms, 144 k-points, 1,152-point k-mesh for the density of states, spin-polarised): 40 s on 16 vCPUs (Intel Xeon).", "Our DFT code, r²SCAN+SOC single point with density of states (9 atoms, 144 k-points, 1,152-point k-mesh for the density of states): 50 s on 16 vCPUs (Intel Xeon).", "Together these used 5.7 vCPU-hours."]}}